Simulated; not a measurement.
{"formula": "Y2PdSb2", "space_group": "P6_3mc", "property": "electric field gradients and quadrupole couplings", "method": {"name": "r²SCAN+rVV10", "program": "our DFT code", "known_error": "In our tests on 74 crystals, 83 quadrupole couplings of various elements lay typically 10% from the measured ones, and within 25% four times in five, though small ones can be far off."}, "notes": ["The gradients are for atoms at rest. Vzz is the tensor's principal value of largest size. A coupling is the size of eQVzz/h, for the isotope's tabulated quadrupole moment Q (Stone, IAEA, INDC(NDS)-0833, 2021). A site's number counts its element's sites in the structure's order.", "Spin–orbit coupling is left out, which can move the gradients at and beside Sb. In our tests it moved some heavy elements' by next to nothing, and Bi's in Bi₂Se₃ by over half.", "The gradient at Pd is what is left of large parts that cancel. In our repeats of gradients over 0.3 × 10²¹ V/m² that passed our other checks, our DFT code's and VASP's sizes differed by over a quarter at 3 of 36 sites of Pd and 12 of 55 of Pt."], "caution": "Some of these results are doubtful; see the notes after them.", "structure": {"cell": {"a": 4.513, "c": 14.301}, "sites": [["Y", "2b", "1/3", "2/3", 0], ["Y", "2b", "1/3", "2/3", 0.264], ["Pd", "2a", 0, 0, 0.0955], ["Sb", "2a", 0, 0, 0.3877], ["Sb", "2b", "1/3", "2/3", 0.6442]], "relaxed_in": "r²SCAN+rVV10", "starting_structure": "a calculated one, made by putting other elements into a structure from the Materials Project or the Crystallography Open Database and relaxing it with the learned potential PET-OMat"}, "values": {"sites": {"Y1": {"Vzz_1e21_V_per_m2": 1.7, "asymmetry": 0.0}, "Y2": {"Vzz_1e21_V_per_m2": -0.35, "asymmetry": 0.0}, "Pd": {"Vzz_1e21_V_per_m2": 2.37, "asymmetry": 0.0, "isotope": "105Pd", "quadrupole_coupling_size_MHz": 37.8, "highest_NQR_line_MHz": 11.4}, "Sb1": {"Vzz_1e21_V_per_m2": 12.7, "asymmetry": 0.0, "Vzz_axis": "along c (towards a neighbouring Pd)", "isotope": "121Sb", "quadrupole_coupling_size_MHz": 167, "highest_NQR_line_MHz": 50.1}, "Sb2": {"Vzz_1e21_V_per_m2": -6.51, "asymmetry": 0.0, "Vzz_axis": "along c", "isotope": "121Sb", "quadrupole_coupling_size_MHz": 85.5, "highest_NQR_line_MHz": 25.7}}}, "ground_state": {"method": "r²SCAN+rVV10", "program": "our DFT code", "energy_above_hull_meV_per_atom": 42, "magnetic_order": "none"}, "notes_on_the_results": {"notes": ["By Löwdin's projections, Sb1's p orbital along the axis of Vzz holds 1.26 electrons, and the two across it 1.36 each on average; Sb2's p orbital along the axis of Vzz holds 1.33 electrons, and the two across it 1.28 each on average. These counts move charge from anions to cations, so they compare only between sites with like neighbours, and to about 0.03 electron. In our tests an imbalance of under 0.2 electron followed the gradient poorly.", "At Y1, Y2 and Pd, a coarser mesh of k-points may change the gradient by up to a quarter, or by 0.04 × 10²¹ V/m² where it is small."]}, "run_times": {"this_property": ["Our DFT code, r²SCAN+rVV10 single point with electric field gradients, 2 runs (10 atoms): 12 s (980 k-points) and 22 s (1,944 k-points) on 16 vCPUs (AMD EPYC).", "Our DFT code, r²SCAN+rVV10 single point (10 atoms, 484 k-points): 44 s on 4 vCPUs (AMD EPYC).", "Together these used 12 vCPU-minutes."]}}